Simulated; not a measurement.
{"formula": "Cs3RbAg2F9", "space_group": "P-3m1", "property": "relaxed structure and formation energy", "method": {"name": "r²SCAN", "program": "dft", "known_error": "On oxides and halides in our tests, it missed measured formation enthalpies by 0.07 eV per atom and volumes by 1% on average. Its competing phases and elements may have used any of our builds. Put on one zero, their energies agreed within 0.13 meV per atom in nine of ten, but about one magnetic run in fifty ended in another state."}, "notes": ["A learned potential took the relaxation's first steps, and DFT finished it. No distortion of lower symmetry was looked for, except any that an order of spins or orbitals brings, so the crystal may be unstable against one.", "The hull is built from a list of measured and predicted phases of these elements, in the same method. Most of those were relaxed by a learned potential and then loosely by DFT, which in a few left the potential's cell as it was.", "In our tests the cohesive energies of 22 transition metals missed by 0.4 eV per atom on average, and a compound carries its elements' errors in proportion.", "A label such as Cs1 counts that element's sites, in the structure's order.", "The formation energy is relative to bcc Cs, bcc Rb, fcc Ag and F₂ molecules.", "Our list of phases has no other structure of this formula, so none was compared.", "Its gap is called direct or indirect in the zone of the magnetic cell, which is twice as large as the crystal's primitive cell and folds its bands.", "r²SCAN can choose the wrong magnetic order, or give one to a crystal that really has none."], "caution": "Some of these results are doubtful; see the notes after them.", "values": {"formation_energy_eV_per_atom": -2.235, "energy_above_hull_meV_per_atom": 24, "cohesive_energy_eV_per_atom": 3.33, "band_gap_eV": 0.52, "gap_is_direct": false, "least_direct_gap_eV": 0.56, "density_g_per_cm3": 4.97, "volume_Å3_per_atom": 19.4, "magnetic_order": "antiferromagnetic", "kind_of_order_is_decided_in_this_method": true, "net_moment_μB_per_formula_unit": 0.0, "dimensions_of_bonding": 3, "is_polar": false, "nearest_neighbours_Å": {"Ag–F": 2.1, "Rb–F": 2.61, "Cs–F": 3.13}, "neighbours": {"Cs1": "12 F (6 at 3.13 and 6 at 3.22 Å) [CsF₁₂ cuboctahedron]", "Cs2": "12 F (6 at 3.24, 3 at 3.29 and 3 at 3.45 Å) [CsF₁₂ cuboctahedron]", "Rb": "6 F at 2.61 Å [RbF₆ octahedron, angles 84 to 96°]", "Ag": "6 F (3 at 2.10 and 3 at 2.19 Å) [AgF₆ octahedron, angles 88 to 95°]", "F1": "2 Ag at 2.19 Å (180° apart) and 4 Cs (2 at 3.22 and 2 at 3.29 Å)", "F2": "1 Ag at 2.10 Å, 1 Rb at 2.61 Å and 4 Cs (1 at 3.13, 2 at 3.24 and 1 at 3.45 Å)"}, "shortest_distances_of_other_pairs_Å": {"Cs–Ag": 3.87, "Cs–Rb": 3.95}, "lowest_mixture_of_other_formulas": [{"formula": "Cs2RbAgF6", "space_group": "Fm-3m", "share_of_atoms": 0.667, "formation_energy_eV_per_atom": -2.346, "structure_is_from": "Alexandria"}, {"formula": "CsAgF3", "space_group": "I4/mcm", "share_of_atoms": 0.333, "formation_energy_eV_per_atom": -2.085, "structure_is_from": "the Materials Project"}], "energy_above_that_mixture_meV_per_atom": 24}, "structure": {"cell": {"a": 6.437, "c": 8.108}, "sites": [["Cs", "1a", 0, 0, 0], ["Cs", "2d", "1/3", "2/3", 0.3345], ["Rb", "1b", 0, 0, 0.5], ["Ag", "2d", "1/3", "2/3", 0.8575], ["F", "3e", 0.5, 0, 0], ["F", "6i", 0.1812, 0.8188, 0.7047]], "relaxed_in": "r²SCAN", "before_relaxation": {"source": "a calculated one from the Alexandria database", "space_group": "P-3m1", "cell": {"a": 6.542, "c": 8.24}, "sites": [["Cs", "1a", 0, 0, 0], ["Cs", "2d", "1/3", "2/3", 0.3332], ["Rb", "1b", 0, 0, 0.5], ["Ag", "2d", "1/3", "2/3", 0.8573], ["F", "3e", 0.5, 0, 0], ["F", "6i", 0.1801, 0.8199, 0.705]]}}, "notes_on_the_results": {"notes": ["Through its 6 F, Ag shares corners with 3 Ag (Ag–F–Ag 180°). That count leaves out Cs and Rb.", "In its magnetic order, a distortion strains the crystal by up to 2.0% and shifts atoms by up to 0.05 Å, which is averaged out in the structure that is given. Before that averaging, Ag has 6 F at 2.06 to 2.25 Å.", "Without a U, the gap in r²SCAN of a compound with moments on an open d shell can be several times too narrow."]}, "run_times": {"relaxation_and_ground_state": ["The learned potential PET-MAD, first guess at the structure, which DFT may not use (15 atoms): 13 s on 4 vCPUs (Intel Xeon).", "r²SCAN single point, 7 runs (15 atoms): from 6 s (144 k-points, light settings) to 28 s (100 k-points, spin-polarised, light settings) on 4 vCPUs, summing to 1.9 min.", "r²SCAN single point, 10 runs: from 13 s (30 atoms, 50 k-points, spin-polarised, light settings) to 42 s (30 atoms, 72 k-points, spin-polarised, light settings) on 16 vCPUs (Intel Xeon), summing to 3.7 min.", "r²SCAN relaxation, 6 runs (spin-polarised): from 10 s (15 atoms, 144 k-points, 5 steps) to 44 s (30 atoms, 45 k-points, 6 steps) on 16 vCPUs, summing to 2.4 min.", "r²SCAN single point with band energies, 3 runs (30 atoms, 72 k-points, spin-polarised): from 71 s (bands at 34 k-points) to 2.6 min (bands at 102 k-points) on 16 vCPUs (Intel Xeon), summing to 5.5 min.", "Together these used 3.2 vCPU-hours."]}}